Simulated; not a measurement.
{"material": "amorphous Ti₀.₇Hf₀.₃O₂ on InSb", "family": "amorphous insulators on silicon, germanium and other cubic channels", "design": {"channel": "InSb", "host": "Ti", "guest": "Hf", "share": 0.3, "nitrogen": 0}, "what": "one cell of amorphous Ti₀.₇Hf₀.₃O₂", "formula": "Hf10Ti24O68", "method": "Quenched from the melt with the learned potential PET-MAD, which also gave the vibrations, and relaxed with its cell in r²SCAN (our DFT code). The gap with vibrations is from one snapshot, so its difference from the gap at rest is noisy. A gap is at Γ. It passes over one filled level for every 20 anions, and up to as many empty ones that are spread over fewer than ten atoms. The number of empty levels that are passed over is 0 in r²SCAN, 0 in HSE06, and in dielectric-dependent PBE0 0 at rest and 2 in the snapshot. So those four gaps may not all end on the same level. With no empty level passed over in each, and the same filled ones, the gaps would be 3.46, 4.68, 5.14 and 4.85 eV. Our DFT code is version 0.2.0, and VASP is version 6.6.1, in our patched build r10. PET-MAD gives forces in two ways, as the gradient of its energy and by a quicker direct prediction, which needn't agree with it. This cell was quenched with the gradient, and the glasses in the method's own check against measurements with the direct forces. The optical permittivity is from r²SCAN in VASP.", "check_against_measurements": {"summary": "This method failed its check, against internal photoemission from one group on 12 channels and photoemission from seven groups on silicon. Between channels, a change in the insulator's conduction edge over the channel's valence edge was 0.68 eV off (root mean square), where 0.5 was allowed and predicting no change gives 0.70. A change of insulator was 0.69 eV off for electrons, against 0.64, and 0.87 for holes, against 0.92. Without silica, both were about twice as far off as predicting no change. Against internal photoemission, the conduction edges of insulators other than silica lay 0.5 eV too low on silicon, on average, and 0.5 eV too high on germanium. Barriers for holes were 0.7 eV too high on average, and Al₂O₃'s and HfO₂'s on silicon 0.9 to 2.3 eV too high. Nine of the alloy channels weren't compared, SiGe among them. The channel's gap, which the barrier for electrons subtracts, is unchecked, as are the density, the permittivity and the bonds.", "properties": {}}, "caveats": ["By our own rule, a cell is partly crystallised if its cations' strongest Bragg peak is over half a perfect crystal's. Glassy ones have 0.15 to 0.4 of it, and some lie between.", "The hybrid's gaps of these glasses can miss those of real films by about 2 eV either way. Silica's is 9.9 eV against a measured 8.9 (Afanas'ev and Stesmans, 2000)."], "quench_ps": 13.8, "partly_crystallised": false, "density_g_cm3": 5.104, "optical_permittivity_zz": 4.59, "gap_ev": {"r2scan": 3.462, "hse06": 4.684, "dielectric_dependent_pbe0": 5.137, "dielectric_dependent_pbe0_with_vibrations": 4.973}, "cations": {"Hf": {"anions_around": 6.5, "median_bond_angstrom": 2.114}, "Ti": {"anions_around": 5.083, "median_bond_angstrom": 1.892}}, "largest_force_left_ev_angstrom": 0.057, "structure_from_learned_potential": {"lattice_angstrom": [[10.925, 0.0, 0.0], [0.0, 10.925, 0.0], [0.0, 0.0, 10.925]], "sites_fractional": [["Hf", 0.3235, 0.9637, 0.5052], ["Hf", 0.2693, 0.774, 0.7379], ["O", 0.0837, 0.5853, 0.1811], ["O", 0.9302, 0.7095, 0.5065], ["Ti", 0.619, 0.945, 0.5501], ["O", 0.6405, 0.8045, 0.3129], ["O", 0.6101, 0.604, 0.493], ["Ti", 0.6645, 0.796, 0.0557], ["O", 0.2155, 0.865, 0.1019], ["O", 0.4271, 0.174, 0.7657], ["Hf", 0.1845, 0.3013, 0.1189], ["O", 0.6633, 0.0298, 0.4108], ["O", 0.8067, 0.4531, 0.5955], ["Ti", 0.4061, 0.3663, 0.9651], ["Ti", 0.1272, 0.2169, 0.8037], ["Ti", 0.4527, 0.6726, 0.5215], ["O", 0.0257, 0.9392, 0.2143], ["O", 0.5374, 0.7321, 0.9406], ["O", 0.0733, 0.2433, 0.4215], ["O", 0.8363, 0.4844, 0.0408], ["Hf", 0.765, 0.7017, 0.3991], ["O", 0.0922, 0.8306, 0.624], ["O", 0.515, 0.4776, 0.255], ["O", 0.8631, 0.1421, 0.2304], ["O", 0.1691, 0.0061, 0.4022], ["O", 0.9983, 0.1996, 0.6578], ["O", 0.3457, 0.9161, 0.9149], ["O", 0.2919, 0.7744, 0.537], ["Hf", 0.6712, 0.4727, 0.1555], ["O", 0.3234, 0.4294, 0.0944], ["Ti", 0.8044, 0.5279, 0.7476], ["Ti", 0.1992, 0.9784, 0.2395], ["O", 0.8928, 0.9192, 0.7525], ["Ti", 0.4991, 0.5921, 0.8488], ["Ti", 0.6132, 0.1518, 0.0549], ["O", 0.6019, 0.9702, 0.7193], ["O", 0.8447, 0.375, 0.8114], ["O", 0.7591, 0.159, 0.7265], ["O", 0.3563, 0.5725, 0.427], ["Ti", 0.2106, 0.4946, 0.7991], ["Ti", 0.9289, 0.8641, 0.5936], ["O", 0.1974, 0.1196, 0.1548], ["O", 0.6716, 0.3144, 0.3], ["O", 0.1567, 0.3663, 0.7184], ["Ti", 0.7397, 0.1679, 0.3369], ["O", 0.6508, 0.5642, 0.7783], ["O", 0.7573, 0.5295, 0.3218], ["O", 0.1904, 0.0682, 0.8439], ["O", 0.5344, 0.483, 0.9869], ["O", 0.2342, 0.2954, 0.9366], ["Ti", 0.8965, 0.0093, 0.1249], ["O", 0.3842, 0.4516, 0.8132], ["Ti", 0.9997, 0.5449, 0.0498], ["Ti", 0.3595, 0.52, 0.2582], ["O", 0.6935, 0.3053, 0.0619], ["O", 0.313, 0.3204, 0.5301], ["Ti", 0.4483, 0.017, 0.8105], ["O", 0.3739, 0.9543, 0.3096], ["O", 0.1868, 0.6135, 0.6831], ["Ti", 0.1566, 0.9478, 0.9491], ["O", 0.4397, 0.6678, 0.6888], ["O", 0.9416, 0.0008, 0.5065], ["O", 0.464, 0.0873, 0.5257], ["O", 0.0031, 0.2115, 0.9025], ["O", 0.8919, 0.7347, 0.2733], ["O", 0.6059, 0.0904, 0.2077], ["O", 0.9038, 0.6589, 0.7863], ["Hf", 0.1206, 0.6821, 0.5022], ["Ti", 0.8481, 0.2689, 0.6499], ["Ti", 0.0753, 0.1089, 0.517], ["O", 0.9675, 0.7188, 0.0321], ["O", 0.3667, 0.9282, 0.6898], ["O", 0.7897, 0.2495, 0.4862], ["O", 0.6838, 0.6529, 0.1156], ["O", 0.5167, 0.872, 0.124], ["O", 0.989, 0.9618, 0.9806], ["O", 0.4986, 0.8488, 0.4899], ["O", 0.5578, 0.3346, 0.5668], ["O", 0.1411, 0.7628, 0.3394], ["O", 0.7455, 0.8373, 0.5499], ["Ti", 0.0363, 0.7528, 0.211], ["Hf", 0.6773, 0.4202, 0.4585], ["Hf", 0.867, 0.3035, 0.9857], ["Ti", 0.9354, 0.7923, 0.8829], ["O", 0.7735, 0.9113, 0.1378], ["O", 0.0147, 0.3543, 0.0957], ["O", 0.3205, 0.6652, 0.8917], ["O", 0.0941, 0.5046, 0.4757], ["O", 0.7662, 0.8337, 0.9178], ["O", 0.4674, 0.2239, 0.0263], ["Ti", 0.4326, 0.2346, 0.601], ["Hf", 0.3757, 0.7728, 0.039], ["O", 0.3544, 0.6614, 0.1785], ["O", 0.5834, 0.0299, 0.9336], ["Hf", 0.7491, 0.0099, 0.835], ["O", 0.217, 0.0967, 0.6007], ["Ti", 0.1782, 0.37, 0.4453], ["Ti", 0.5461, 0.9361, 0.2819], ["O", 0.235, 0.3829, 0.2867], ["O", 0.0959, 0.5189, 0.9189], ["O", 0.1204, 0.8155, 0.8552], ["O", 0.7943, 0.1161, 0.9892]]}, "structure_after_r2scan": {"lattice_angstrom": [[10.731, -0.073, -0.314], [-0.073, 10.984, 0.021], [-0.314, 0.021, 11.109]], "sites_fractional": [["Hf", 0.3247, 0.956, 0.4991], ["Hf", 0.2679, 0.7824, 0.7394], ["O", 0.0736, 0.5841, 0.1943], ["O", 0.9297, 0.7141, 0.515], ["Ti", 0.6204, 0.9485, 0.549], ["O", 0.6316, 0.8032, 0.3173], ["O", 0.6119, 0.6034, 0.4981], ["Ti", 0.6657, 0.794, 0.0507], ["O", 0.2294, 0.8826, 0.0907], ["O", 0.4361, 0.1699, 0.7547], ["Hf", 0.1876, 0.3028, 0.126], ["O", 0.6602, 0.0278, 0.4041], ["O", 0.7982, 0.4459, 0.594], ["Ti", 0.4052, 0.3644, 0.9721], ["Ti", 0.1243, 0.2255, 0.8133], ["Ti", 0.4533, 0.671, 0.5307], ["O", 0.0312, 0.9319, 0.2028], ["O", 0.535, 0.7295, 0.9403], ["O", 0.074, 0.246, 0.4157], ["O", 0.8322, 0.4859, 0.0443], ["Hf", 0.7606, 0.7009, 0.4049], ["O", 0.1034, 0.8432, 0.6241], ["O", 0.5258, 0.4796, 0.2741], ["O", 0.8672, 0.1334, 0.2372], ["O", 0.1691, 0.009, 0.3932], ["O", 0.0073, 0.202, 0.6509], ["O", 0.3449, 0.9058, 0.8948], ["O", 0.2919, 0.768, 0.5397], ["Hf", 0.6738, 0.4728, 0.1556], ["O", 0.3355, 0.421, 0.1059], ["Ti", 0.7941, 0.5216, 0.7422], ["Ti", 0.2045, 0.9805, 0.2365], ["O", 0.8932, 0.9113, 0.7508], ["Ti", 0.4947, 0.5879, 0.8521], ["Ti", 0.618, 0.1482, 0.0502], ["O", 0.6102, 0.9692, 0.717], ["O", 0.8412, 0.3768, 0.8111], ["O", 0.7706, 0.155, 0.7268], ["O", 0.3585, 0.5754, 0.4243], ["Ti", 0.2029, 0.5112, 0.8087], ["Ti", 0.934, 0.8716, 0.5946], ["O", 0.1994, 0.1261, 0.1636], ["O", 0.6782, 0.3123, 0.2938], ["O", 0.1442, 0.3772, 0.7374], ["Ti", 0.7424, 0.1647, 0.3353], ["O", 0.6407, 0.5496, 0.7824], ["O", 0.7603, 0.5312, 0.3286], ["O", 0.1842, 0.07, 0.8352], ["O", 0.5367, 0.4831, 0.9986], ["O", 0.2337, 0.2901, 0.9493], ["Ti", 0.8973, 0.0124, 0.1235], ["O", 0.3763, 0.4511, 0.8248], ["Ti", 0.9977, 0.5473, 0.0552], ["Ti", 0.3663, 0.5235, 0.2611], ["O", 0.6953, 0.3035, 0.0624], ["O", 0.3012, 0.3318, 0.5455], ["Ti", 0.4555, 0.0144, 0.8031], ["O", 0.3773, 0.9479, 0.3082], ["O", 0.1745, 0.6215, 0.687], ["Ti", 0.1511, 0.9516, 0.9412], ["O", 0.4366, 0.6643, 0.6955], ["O", 0.9455, 0.0053, 0.5043], ["O", 0.4669, 0.0817, 0.519], ["O", 0.9964, 0.2138, 0.9], ["O", 0.883, 0.7418, 0.2818], ["O", 0.6067, 0.0921, 0.2018], ["O", 0.8966, 0.6506, 0.791], ["Hf", 0.1172, 0.6824, 0.5048], ["Ti", 0.8513, 0.2669, 0.6459], ["Ti", 0.0825, 0.1148, 0.5126], ["O", 0.9658, 0.7191, 0.0367], ["O", 0.3716, 0.9274, 0.6815], ["O", 0.7888, 0.2423, 0.4868], ["O", 0.6843, 0.6553, 0.1221], ["O", 0.5191, 0.8725, 0.1157], ["O", 0.9837, 0.965, 0.974], ["O", 0.4993, 0.8423, 0.5005], ["O", 0.5485, 0.3244, 0.5487], ["O", 0.138, 0.7635, 0.345], ["O", 0.7483, 0.8435, 0.5468], ["Ti", 0.0251, 0.7504, 0.2186], ["Hf", 0.6664, 0.4184, 0.4476], ["Hf", 0.8638, 0.3073, 0.9828], ["Ti", 0.9322, 0.7848, 0.8825], ["O", 0.7713, 0.9151, 0.1356], ["O", 0.0152, 0.3539, 0.0948], ["O", 0.3145, 0.6618, 0.8904], ["O", 0.0896, 0.5079, 0.4724], ["O", 0.7664, 0.8316, 0.9167], ["O", 0.4699, 0.2163, 0.0107], ["Ti", 0.4237, 0.2251, 0.5929], ["Hf", 0.373, 0.7735, 0.0344], ["O", 0.3573, 0.6588, 0.1708], ["O", 0.5923, 0.025, 0.9281], ["Hf", 0.7606, 0.0093, 0.8369], ["O", 0.2361, 0.1003, 0.5855], ["Ti", 0.1772, 0.3779, 0.4407], ["Ti", 0.5493, 0.9366, 0.2737], ["O", 0.2395, 0.3885, 0.2893], ["O", 0.0996, 0.5247, 0.9335], ["O", 0.1137, 0.814, 0.8558], ["O", 0.7989, 0.1197, 0.9926]]}, "run_times": ["r²SCAN and HSE06 on the channel's crystal in our DFT code (8 atoms): 59 s on 16 vCPUs (AMD EPYC).", "melt and quench of the insulator on the channel with PET-MAD, 10 runs (280 atoms): 1,300 to 1,727 s each on 16 vCPUs (AMD EPYC, Intel Xeon).", "r²SCAN relaxation of the stack in our DFT code, 10 runs (280 atoms): 695 to 1,142 s each on 16 vCPUs (AMD EPYC, Intel Xeon).", "melt, quench and vibrations of the glass with PET-MAD, on its energy's gradient, 6 runs (102 atoms): 4,078 to 4,319 s each on 4 vCPUs (AMD EPYC).", "r²SCAN relaxation of the glass in our DFT code, 6 runs (102 atoms): 180 to 432 s each on 16 vCPUs (AMD EPYC).", "levels of the glass in our DFT code, once with HSE06 and twice with dielectric-dependent PBE0, 6 runs (102 atoms): 377 to 1,117 s each on 16 vCPUs (AMD EPYC, Intel Xeon)."]}